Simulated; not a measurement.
{"formula": "ZnTa4S8", "space_group": "F-43m", "property": "Bader charges", "method": {"name": "r²SCAN, with Bader's analysis of the density", "program": "our DFT code", "known_error": "In our tests on over 100 crystals, our DFT code's and VASP's mean charges of an element differed by 0.01 e in the median, and by about 0.3 e at most, in perchlorates, where our DFT code's match a calculation with all the electrons."}, "notes": ["A Bader charge is not an oxidation state: in a salt it's usually smaller, and in an alloy it also counts how the atoms share the space.", "Our own script averages the atoms' charges, and gives any maximum of the density on a bond between two like atoms of a non-metal or metalloid to those atoms.", "The values leave out spin–orbit coupling.", "The remaining notes are on the crystal's structure and ground state.", "The ground state's two gaps alone don't show whether spin–orbit coupling has inverted the bands."], "caution": "The crystal's structure or ground state is in some doubt; see the notes after the results.", "values": {"mean_charges_e": {"Zn": 0.97, "Ta": 1.82, "S": -1.03}, "mean_basin_volumes_Å3": {"Zn": 13.2, "Ta": 12.8, "S": 23.1}}, "structure": {"cell": {"a": 9.991}, "sites": [["Zn", "4a", 0, 0, 0], ["Ta", "16e", 0.3935, 0.3935, 0.3935], ["S", "16e", 0.1344, 0.1344, 0.1344], ["S", "16e", 0.6318, 0.6318, 0.6318]], "relaxed_in": "r²SCAN", "starting_structure": "a calculated one from the Alexandria database"}, "ground_state": {"method": "r²SCAN", "program": "our DFT code", "energy_above_hull_meV_per_atom": 16, "magnetic_order": "none"}, "notes_on_the_results": {"notes": ["The remaining notes are on the crystal's structure and ground state.", "In r²SCAN, a gap as narrow as this crystal's is often half the real one, or less."]}, "run_times": {"this_property": ["Our DFT code, r²SCAN single point with Bader charges (13 atoms, 6×6×6 k-mesh): 26 s on 4 vCPUs (AMD EPYC)."]}}